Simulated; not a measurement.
{"formula": "Na3AsS3", "space_group": "P2_13", "property": "orbital make-up of the electronic states", "method": {"name": "r²SCAN, with Löwdin's projections of the states", "program": "our DFT code", "known_error": "In our tests on 61 crystals, our DFT code and VASP agreed within 0.05 eV on a centre and 1 point on a share nine times in ten, but another choice of orbitals often changes a share by 10 to 60% of itself, and typically moves a centre by 0.1 eV, or by 0.3 for an early metal's d and 0.7 for a metal's p."}, "notes": ["Our DFT code projects the states on free atoms' orbitals, made orthogonal by Löwdin's method, and our own script averages over energy, so counts and shares are approximate.", "A shell's centre is the mean energy of the middle 80% of its filled states, over all its element's atoms, and its marks are the means around their 10% and 90% points. Its count includes its share of the bonds, so a formally empty shell has one too.", "Energies are from the valence-band top, and states are counted down to −17 eV. A shell may have gaps between its marks, so its centre is a mean and needn't be a level. Weight in a distant band can pull a mark far out, and the centre too.", "The shares of the highest filled and the lowest empty state are means over any states that are degenerate with them. Those within 0.3 eV can differ, since a flatter band nearby can outweigh that state.", "The rest of the states lies in shells that aren't named, such as most elements' outer s, or in no orbital, as between the atoms. Most metals' empty p shells aren't projected on, so their neighbours' counts and shares take in part of that weight.", "The remaining notes are on the crystal's structure and ground state.", "The gap in r²SCAN is typically 20 to 30% too narrow, by our tests."], "caution": "The crystal's structure or ground state is in some doubt; see the notes after the results.", "values": {"filled_shells": {"As 4s": {"electrons_per_atom": 1.7, "centre_eV": -10.1, "lower_mark_eV": -13.9, "upper_mark_eV": -2.4}, "As 4p": {"electrons_per_atom": 2.8, "centre_eV": null, "lower_mark_eV": null, "upper_mark_eV": -0.8}, "S 3p": {"electrons_per_atom": 4.9, "centre_eV": -1.65, "lower_mark_eV": -4.1, "upper_mark_eV": -0.3}}, "shares_within_0.3_eV_of_the_valence_band_top_percent": {"S 3p": 74, "As 4p": 14, "As 4s": 8, "the rest": 4}, "shares_within_0.3_eV_of_the_conduction_band_bottom_percent": {"As 4p": 35, "S 3p": 33, "As 4s": 7, "the rest": 25}, "shares_of_the_highest_filled_state_percent": {"S 3p": 73, "As 4p": 16, "As 4s": 8, "the rest": 3}, "shares_of_the_lowest_empty_state_percent": {"As 4p": 36, "S 3p": 28, "As 4s": 5, "the rest": 31}}, "structure": {"cell": {"a": 8.533}, "sites": [["Na", "4a", 0.0814, 0.0814, 0.0814], ["Na", "4a", 0.3115, 0.3115, 0.3115], ["Na", "4a", 0.8183, 0.8183, 0.8183], ["As", "4a", 0.5278, 0.5278, 0.5278], ["S", "12b", 0.0016, 0.2245, 0.3948]], "relaxed_in": "r²SCAN", "starting_structure": "a measured one from the Crystallography Open Database"}, "ground_state": {"method": "r²SCAN", "program": "our DFT code", "energy_above_hull_meV_per_atom": 0, "magnetic_order": "none"}, "notes_on_the_results": {"notes": ["Part of As 4p lies far down, among the s bands, which pull its lower mark down to −11.7 eV, and can pull its centre too, which comes out at −4.18 eV, so neither is given as a value.", "The remaining notes are on the crystal's structure and ground state.", "Learned potentials relaxed some other structures of this formula and put them higher, and DFT didn't calculate them, so one may still be lower."]}, "run_times": {"this_property": ["Our DFT code, r²SCAN single point with density of states (28 atoms, 3×3×3 k-mesh, 7×7×7 k-mesh for the density of states): 43 s on 16 vCPUs (AMD EPYC)."]}}